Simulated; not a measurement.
{"material": "amorphous InLuO₃ on GaN", "family": "amorphous insulators on GaN and silicon carbide", "design": {"channel": "GaN", "host": "Lu", "guest": "In", "share": 0.5, "nitrogen": 0}, "what": "one periodic stack of amorphous InLuO₃ and GaN(0001), with two interfaces", "formula": "Ga120In23Lu23H18N120O78", "method": "Quenched from the melt with the learned potential PET-MAD, and partly relaxed in r²SCAN with the channel's inner planes held. The barriers use this stack's line-up, HSE06 edges for the channel, and dielectric-dependent PBE0 edges for the vibrating glass. The channel is two mirrored halves, whose backs are capped with hydrogen and face each other across a gap.", "check_against_measurements": {"summary": "Barriers for holes were compared with 18 photoemission values from three groups, mostly of simple oxides on GaN. A change of insulator within one group's values was 0.63 eV off, against 1.03 eV for predicting no change, but among the metal oxides alone it was hardly better than predicting no change. Barriers for electrons failed the same check (1.6 eV off, no better than no change), and oxynitrides, the interface's own dipole and the other properties are unchecked.", "properties": {"barrier for holes": {"bar": "missed, with an error in a change of 0.63 eV, where 0.5 was allowed and predicting no change gives 1.03", "least_change_taken_as_resolved": "0.65 eV"}}, "failed": {"barrier for electrons": "an error in a change of 1.63 eV, against a bar of 0.50 and 1.60 for predicting no change"}}, "known_limit": "Against 12 measured cases on GaN and SiC, ten of this method's conduction edges were within about 0.8 eV, as often high as low. MgO's was about 3 eV too low, and that of an oxide of Al and Ti 1.5 eV too high. So a change in the barrier for electrons between insulators was no better than predicting none.", "caveats": ["By our own rule, a cell is partly crystallised if its cations' strongest Bragg peak is over half a perfect crystal's. Glassy ones have 0.15 to 0.4 of it, and some lie between.", "The hybrid's gaps of these glasses can miss those of real films by about 2 eV either way. Silica's is 9.9 eV against a measured 8.9 (Afanas'ev and Stesmans, 2000), and MgO's barriers on GaN are 2.3 eV for holes and 0.1 for electrons, against a measured 1.2 and 2.8 (Supardan and colleagues, 2019)."], "quench_ps": 13.8, "partly_crystallised": false, "strongest_bragg_peak_of_the_cations": 0.285, "barriers_ev": {"electrons": -0.06, "holes": 0.584}, "r2scan_gap_at_one_k_point_ev": 1.656, "largest_force_left_ev_angstrom": 0.111, "structure_from_learned_potential": {"lattice_angstrom": [[9.567, 5.524, 0.0], [-9.567, 5.524, 0.0], [0.0, 0.0, 47.428]], "sites_fractional": [["Ga", 0.0031, 0.5033, 0.5924], ["Ga", 0.1698, 0.8367, 0.5925], ["Ga", 0.0083, 0.0059, 0.591], ["Ga", 0.1731, 0.34, 0.5904], ["Ga", 0.3371, 0.6718, 0.5922], ["Ga", 0.3407, 0.1715, 0.5904], ["Ga", 0.5049, 0.509, 0.5895], ["Ga", 0.6761, 0.8383, 0.5913], ["Ga", 0.5058, 0.007, 0.5912], ["Ga", 0.6714, 0.3396, 0.5918], ["Ga", 0.8351, 0.6704, 0.5924], ["Ga", 0.839, 0.1709, 0.5923], ["N", 0.1697, 0.6701, 0.5787], ["N", 0.3369, 0.0014, 0.5779], ["N", 0.1739, 0.1733, 0.5776], ["N", 0.3366, 0.5066, 0.5773], ["N", 0.5064, 0.8392, 0.5788], ["N", 0.5057, 0.3401, 0.5778], ["N", 0.6739, 0.6736, 0.5769], ["N", 0.8411, 0.0069, 0.578], ["N", 0.6726, 0.1726, 0.5786], ["N", 0.8377, 0.5044, 0.5783], ["N", 0.0035, 0.8362, 0.5785], ["N", 0.0041, 0.3375, 0.5784], ["Ga", 0.1669, 0.667, 0.5374], ["Ga", 0.3334, 0.9995, 0.5368], ["Ga", 0.1674, 0.1674, 0.5367], ["Ga", 0.3336, 0.5012, 0.5365], ["Ga", 0.5008, 0.8339, 0.5373], ["Ga", 0.501, 0.3342, 0.5367], ["Ga", 0.6683, 0.668, 0.5364], ["Ga", 0.8344, 0.0009, 0.537], ["Ga", 0.6677, 0.1675, 0.5371], ["Ga", 0.834, 0.5008, 0.5372], ["Ga", 0.0002, 0.8332, 0.5373], ["Ga", 0.0002, 0.3339, 0.5371], ["N", 0.0, 0.5, 0.5233], ["N", 0.1667, 0.8333, 0.5233], ["N", 0.0, 0.0, 0.5233], ["N", 0.1667, 0.3333, 0.5233], ["N", 0.3333, 0.6667, 0.5233], ["N", 0.3333, 0.1667, 0.5233], ["N", 0.5, 0.5, 0.5233], ["N", 0.6667, 0.8333, 0.5233], ["N", 0.5, 0.0, 0.5233], ["N", 0.6667, 0.3333, 0.5233], ["N", 0.8333, 0.6667, 0.5233], ["N", 0.8333, 0.1667, 0.5233], ["Ga", 0.0, 0.5, 0.4821], ["Ga", 0.1667, 0.8333, 0.4821], ["Ga", 0.0, 0.0, 0.4821], ["Ga", 0.1667, 0.3333, 0.4821], ["Ga", 0.3333, 0.6667, 0.4821], ["Ga", 0.3333, 0.1667, 0.4821], ["Ga", 0.5, 0.5, 0.4821], ["Ga", 0.6667, 0.8333, 0.4821], ["Ga", 0.5, 0.0, 0.4821], ["Ga", 0.6667, 0.3333, 0.4821], ["Ga", 0.8333, 0.6667, 0.4821], ["Ga", 0.8333, 0.1667, 0.4821], ["N", 0.1667, 0.6667, 0.4686], ["N", 0.3333, 1.0, 0.4686], ["N", 0.1667, 0.1667, 0.4686], ["N", 0.3333, 0.5, 0.4686], ["N", 0.5, 0.8333, 0.4686], ["N", 0.5, 0.3333, 0.4686], ["N", 0.6667, 0.6667, 0.4686], ["N", 0.8333, 1.0, 0.4686], ["N", 0.6667, 0.1667, 0.4686], ["N", 0.8333, 0.5, 0.4686], ["N", 0.0, 0.8333, 0.4686], ["N", 1.0, 0.3333, 0.4686], ["Ga", 0.1667, 0.6667, 0.4273], ["Ga", 0.3333, 1.0, 0.4273], ["Ga", 0.1667, 0.1667, 0.4273], ["Ga", 0.3333, 0.5, 0.4273], ["Ga", 0.5, 0.8333, 0.4273], ["Ga", 0.5, 0.3333, 0.4273], ["Ga", 0.6667, 0.6667, 0.4273], ["Ga", 0.8333, 1.0, 0.4273], ["Ga", 0.6667, 0.1667, 0.4273], ["Ga", 0.8333, 0.5, 0.4273], ["Ga", 0.0, 0.8333, 0.4273], ["Ga", 1.0, 0.3333, 0.4273], ["N", 0.0, 0.5, 0.4138], ["N", 0.1667, 0.8333, 0.4138], ["N", 0.0, 0.0, 0.4138], ["N", 0.1667, 0.3333, 0.4138], ["N", 0.3333, 0.6667, 0.4138], ["N", 0.3333, 0.1667, 0.4138], ["N", 0.5, 0.5, 0.4138], ["N", 0.6667, 0.8333, 0.4138], ["N", 0.5, 0.0, 0.4138], ["N", 0.6667, 0.3333, 0.4138], ["N", 0.8333, 0.6667, 0.4138], ["N", 0.8333, 0.1667, 0.4138], ["Ga", 0.0, 0.5, 0.3725], ["Ga", 0.1667, 0.8333, 0.3725], ["Ga", 0.0, 0.0, 0.3725], ["Ga", 0.1667, 0.3333, 0.3725], ["Ga", 0.3333, 0.6667, 0.3725], ["Ga", 0.3333, 0.1667, 0.3725], ["Ga", 0.5, 0.5, 0.3725], ["Ga", 0.6667, 0.8333, 0.3725], ["Ga", 0.5, 0.0, 0.3725], ["Ga", 0.6667, 0.3333, 0.3725], ["Ga", 0.8333, 0.6667, 0.3725], ["Ga", 0.8333, 0.1667, 0.3725], ["N", 0.1667, 0.6667, 0.359], ["N", 0.3333, 1.0, 0.359], ["N", 0.1667, 0.1667, 0.359], ["N", 0.3333, 0.5, 0.359], ["N", 0.5, 0.8333, 0.359], ["N", 0.5, 0.3333, 0.359], ["N", 0.6667, 0.6667, 0.359], ["N", 0.8333, 1.0, 0.359], ["N", 0.6667, 0.1667, 0.359], ["N", 0.8333, 0.5, 0.359], ["N", 0.0, 0.8333, 0.359], ["N", 1.0, 0.3333, 0.359], ["H", 0.3333, 1.0, 0.3375], ["H", 0.1667, 0.1667, 0.3375], ["H", 0.3333, 0.5, 0.3375], ["H", 0.5, 0.8333, 0.3375], ["H", 0.6667, 0.6667, 0.3375], ["H", 0.6667, 0.1667, 0.3375], ["H", 0.8333, 0.5, 0.3375], ["H", 0.0, 0.8333, 0.3375], ["H", 1.0, 0.3333, 0.3375], ["Ga", 0.9932, 0.4951, 0.998], ["Ga", 0.1641, 0.8321, 0.0075], ["Ga", 0.9957, 0.998, 0.9997], ["Ga", 0.1662, 0.3346, 0.9972], ["Ga", 0.3305, 0.6705, 0.9983], ["Ga", 0.3275, 0.1672, 0.9999], ["Ga", 0.5008, 0.5024, 0.0073], ["Ga", 0.6587, 0.8303, 0.0007], ["Ga", 0.5006, 0.0038, 0.0026], ["Ga", 0.6682, 0.3318, 0.9993], ["Ga", 0.8327, 0.6641, 0.9973], ["Ga", 0.8306, 0.16, 0.999], ["N", 0.1614, 0.6625, 0.0133], ["N", 0.3295, 0.0025, 0.0145], ["N", 0.1627, 0.1682, 0.013], ["N", 0.3325, 0.5038, 0.0128], ["N", 0.4927, 0.8322, 0.0144], ["N", 0.4986, 0.3323, 0.0132], ["N", 0.6688, 0.6674, 0.0139], ["N", 0.8286, 0.9945, 0.014], ["N", 0.6688, 0.1678, 0.0145], ["N", 0.8311, 0.499, 0.0131], ["N", 0.9965, 0.8313, 0.0137], ["N", 0.9996, 0.3309, 0.0122], ["Ga", 0.1657, 0.6638, 0.0551], ["Ga", 0.3341, 0.0016, 0.0559], ["Ga", 0.1657, 0.1674, 0.0542], ["Ga", 0.3311, 0.5001, 0.055], ["Ga", 0.4991, 0.8327, 0.055], ["Ga", 0.5005, 0.3317, 0.0553], ["Ga", 0.6693, 0.6688, 0.0554], ["Ga", 0.8329, 0.0001, 0.0546], ["Ga", 0.6683, 0.1676, 0.055], ["Ga", 0.8335, 0.5, 0.054], ["Ga", 0.9975, 0.8331, 0.0552], ["Ga", 0.9997, 0.3325, 0.0537], ["N", 0.0, 0.5, 0.0683], ["N", 0.1667, 0.8333, 0.0683], ["N", 0.0, 0.0, 0.0683], ["N", 0.1667, 0.3333, 0.0683], ["N", 0.3333, 0.6667, 0.0683], ["N", 0.3333, 0.1667, 0.0683], ["N", 0.5, 0.5, 0.0683], ["N", 0.6667, 0.8333, 0.0683], ["N", 0.5, 0.0, 0.0683], ["N", 0.6667, 0.3333, 0.0683], ["N", 0.8333, 0.6667, 0.0683], ["N", 0.8333, 0.1667, 0.0683], ["Ga", 0.0, 0.5, 0.1095], ["Ga", 0.1667, 0.8333, 0.1095], ["Ga", 0.0, 0.0, 0.1095], ["Ga", 0.1667, 0.3333, 0.1095], ["Ga", 0.3333, 0.6667, 0.1095], ["Ga", 0.3333, 0.1667, 0.1095], ["Ga", 0.5, 0.5, 0.1095], ["Ga", 0.6667, 0.8333, 0.1095], ["Ga", 0.5, 0.0, 0.1095], ["Ga", 0.6667, 0.3333, 0.1095], ["Ga", 0.8333, 0.6667, 0.1095], ["Ga", 0.8333, 0.1667, 0.1095], ["N", 0.1667, 0.6667, 0.123], ["N", 0.3333, 1.0, 0.123], ["N", 0.1667, 0.1667, 0.123], ["N", 0.3333, 0.5, 0.123], ["N", 0.5, 0.8333, 0.123], ["N", 0.5, 0.3333, 0.123], ["N", 0.6667, 0.6667, 0.123], ["N", 0.8333, 1.0, 0.123], ["N", 0.6667, 0.1667, 0.123], ["N", 0.8333, 0.5, 0.123], ["N", 0.0, 0.8333, 0.123], ["N", 1.0, 0.3333, 0.123], ["Ga", 0.1667, 0.6667, 0.1643], ["Ga", 0.3333, 1.0, 0.1643], ["Ga", 0.1667, 0.1667, 0.1643], ["Ga", 0.3333, 0.5, 0.1643], ["Ga", 0.5, 0.8333, 0.1643], ["Ga", 0.5, 0.3333, 0.1643], ["Ga", 0.6667, 0.6667, 0.1643], ["Ga", 0.8333, 1.0, 0.1643], ["Ga", 0.6667, 0.1667, 0.1643], ["Ga", 0.8333, 0.5, 0.1643], ["Ga", 0.0, 0.8333, 0.1643], ["Ga", 1.0, 0.3333, 0.1643], ["N", 0.0, 0.5, 0.1778], ["N", 0.1667, 0.8333, 0.1778], ["N", 0.0, 0.0, 0.1778], ["N", 0.1667, 0.3333, 0.1778], ["N", 0.3333, 0.6667, 0.1778], ["N", 0.3333, 0.1667, 0.1778], ["N", 0.5, 0.5, 0.1778], ["N", 0.6667, 0.8333, 0.1778], ["N", 0.5, 0.0, 0.1778], ["N", 0.6667, 0.3333, 0.1778], ["N", 0.8333, 0.6667, 0.1778], ["N", 0.8333, 0.1667, 0.1778], ["Ga", 0.0, 0.5, 0.219], ["Ga", 0.1667, 0.8333, 0.219], ["Ga", 0.0, 0.0, 0.219], ["Ga", 0.1667, 0.3333, 0.219], ["Ga", 0.3333, 0.6667, 0.219], ["Ga", 0.3333, 0.1667, 0.219], ["Ga", 0.5, 0.5, 0.219], ["Ga", 0.6667, 0.8333, 0.219], ["Ga", 0.5, 0.0, 0.219], ["Ga", 0.6667, 0.3333, 0.219], ["Ga", 0.8333, 0.6667, 0.219], ["Ga", 0.8333, 0.1667, 0.219], ["N", 0.1667, 0.6667, 0.2325], ["N", 0.3333, 1.0, 0.2325], ["N", 0.1667, 0.1667, 0.2325], ["N", 0.3333, 0.5, 0.2325], ["N", 0.5, 0.8333, 0.2325], ["N", 0.5, 0.3333, 0.2325], ["N", 0.6667, 0.6667, 0.2325], ["N", 0.8333, 1.0, 0.2325], ["N", 0.6667, 0.1667, 0.2325], ["N", 0.8333, 0.5, 0.2325], ["N", 0.0, 0.8333, 0.2325], ["N", 1.0, 0.3333, 0.2325], ["H", 0.3333, 1.0, 0.254], ["H", 0.1667, 0.1667, 0.254], ["H", 0.3333, 0.5, 0.254], ["H", 0.5, 0.8333, 0.254], ["H", 0.6667, 0.6667, 0.254], ["H", 0.6667, 0.1667, 0.254], ["H", 0.8333, 0.5, 0.254], ["H", 0.0, 0.8333, 0.254], ["H", 1.0, 0.3333, 0.254], ["O", 0.2338, 0.0825, 0.6848], ["O", 0.194, 0.4997, 0.6824], ["O", 0.5627, 0.3911, 0.7381], ["In", 0.668, 0.7953, 0.7075], ["O", 0.2487, 0.2662, 0.7345], ["Lu", 0.07, 0.2817, 0.815], ["O", 0.1361, 0.618, 0.8922], ["O", 0.6707, 0.3424, 0.631], ["O", 0.2064, 0.371, 0.9591], ["O", 0.4807, 0.0093, 0.965], ["In", 0.3591, 0.5237, 0.6554], ["O", 0.057, 0.8338, 0.9108], ["O", 0.5723, 0.4531, 0.917], ["O", 0.8182, 0.1323, 0.9607], ["O", 0.4905, 0.6944, 0.6842], ["In", 0.8084, 0.1349, 0.7153], ["O", 0.7449, 0.7241, 0.7408], ["O", 0.1847, 0.3523, 0.6302], ["O", 0.0293, 0.0226, 0.6297], ["O", 0.1354, 0.1563, 0.8483], ["O", 0.3445, 0.6035, 0.7401], ["O", 0.8428, 0.6353, 0.7992], ["O", 0.5184, 0.5443, 0.6273], ["In", 0.9692, 0.5422, 0.786], ["O", 0.6574, 0.3072, 0.9612], ["O", 0.9875, 0.4771, 0.9598], ["O", 0.5121, 0.0199, 0.6312], ["Lu", 0.2136, 0.8276, 0.8852], ["In", 0.4996, 0.0283, 0.7205], ["Lu", 0.2302, 0.3234, 0.8758], ["In", 0.5828, 0.3411, 0.8788], ["Lu", 0.0216, 0.3551, 0.6588], ["O", 0.8466, 0.1785, 0.6319], ["Lu", 0.9204, 0.7203, 0.7168], ["O", 0.4205, 0.3858, 0.672], ["In", 0.9699, 0.4406, 0.8691], ["O", 0.352, 0.6826, 0.6309], ["O", 0.6331, 0.9408, 0.9129], ["Lu", 0.279, 0.692, 0.7049], ["Lu", 0.1569, 0.515, 0.9307], ["O", 0.8778, 0.8747, 0.6922], ["Lu", 0.9088, 0.0435, 0.8641], ["O", 0.2989, 0.208, 0.9069], ["O", 0.9362, 0.1026, 0.7403], ["Lu", 0.4113, 0.2646, 0.7062], ["Lu", 0.1208, 0.0342, 0.9271], ["In", 0.8162, 0.2931, 0.9384], ["In", 0.4718, 0.783, 0.7661], ["In", 0.6837, 0.191, 0.6548], ["O", 0.7071, 0.9978, 0.8531], ["Lu", 0.4791, 0.1531, 0.9363], ["O", 0.0882, 0.7119, 0.6956], ["O", 0.4447, 0.4048, 0.8623], ["O", 0.3483, 0.8444, 0.7405], ["In", 0.5463, 0.604, 0.8898], ["O", 0.3259, 0.1773, 0.9611], ["O", 0.6871, 0.1971, 0.7372], ["In", 0.4208, 0.4904, 0.8218], ["O", 0.8642, 0.5402, 0.7467], ["O", 0.9633, 0.2585, 0.8541], ["O", 0.263, 0.3399, 0.7913], ["In", 0.7955, 0.6549, 0.8403], ["O", 0.4012, 0.8924, 0.6837], ["O", 0.9193, 0.8615, 0.8488], ["In", 0.2022, 0.1927, 0.6505], ["O", 0.6212, 0.8075, 0.9633], ["O", 0.6047, 0.6666, 0.8466], ["O", 0.8283, 0.6574, 0.6313], ["In", 0.4012, 0.0226, 0.8256], ["In", 0.2056, 0.4128, 0.755], ["In", 0.7371, 0.3804, 0.7158], ["O", 0.2352, 0.4616, 0.8429], ["O", 0.6281, 0.9202, 0.7344], ["Lu", 0.5237, 0.8487, 0.652], ["O", 0.305, 0.6829, 0.9598], ["Lu", 0.8577, 0.9289, 0.768], ["O", 0.1581, 0.7255, 0.7868], ["O", 0.3449, 0.1608, 0.6288], ["O", 0.3707, 0.103, 0.7401], ["Lu", 0.3845, 0.2602, 0.771], ["O", 0.0163, 0.5368, 0.8303], ["O", 0.9794, 0.057, 0.8016], ["O", 0.2814, 0.0682, 0.7964], ["O", 0.8464, 0.3084, 0.6874], ["O", 0.3863, 0.9561, 0.9114], ["O", 0.0289, 0.1731, 0.6787], ["Lu", 0.0769, 0.0738, 0.7142], ["O", 0.4544, 0.9122, 0.7995], ["Lu", 0.2401, 0.6857, 0.8249], ["O", 0.8339, 0.6624, 0.9601], ["Lu", 0.2261, 0.9097, 0.7626], ["O", 0.7368, 0.7533, 0.9068], ["In", 0.6872, 0.5542, 0.7674], ["O", 0.97, 0.3557, 0.9086], ["O", 0.3933, 0.6509, 0.8039], ["In", 0.4741, 0.8503, 0.9411], ["Lu", 0.798, 0.9414, 0.9361], ["O", 0.4055, 0.8388, 0.8562], ["O", 0.7773, 0.5464, 0.6868], ["O", 0.0036, 0.5023, 0.6317], ["O", 0.9723, 0.0646, 0.9063], ["In", 0.0968, 0.9841, 0.8241], ["In", 0.6396, 0.4925, 0.6515], ["O", 0.198, 0.8804, 0.8417], ["Lu", 0.9979, 0.6633, 0.6534], ["O", 0.6644, 0.8275, 0.788], ["In", 0.8653, 0.9945, 0.6545], ["O", 0.7922, 0.5206, 0.8737], ["O", 0.5412, 0.1882, 0.6865], ["Lu", 0.3267, 0.9964, 0.6561], ["O", 0.9862, 0.9836, 0.9618], ["O", 0.041, 0.9028, 0.745], ["O", 0.6493, 0.2255, 0.9057], ["O", 0.3417, 0.5094, 0.9084], ["O", 0.7064, 0.0067, 0.6793], ["O", 0.6949, 0.8579, 0.6299], ["In", 0.3713, 0.3713, 0.9368], ["O", 0.5261, 0.1655, 0.8539], ["Lu", 0.5766, 0.8354, 0.8266], ["Lu", 0.5721, 0.025, 0.88], ["Lu", 0.8487, 0.6563, 0.9177], ["O", 0.1663, 0.8321, 0.632], ["O", 0.5403, 0.4309, 0.7971], ["O", 0.0382, 0.3945, 0.779]]}, "structure_after_r2scan": {"lattice_angstrom": [[9.567, 5.524, 0.0], [-9.567, 5.524, 0.0], [0.0, 0.0, 47.428]], "sites_fractional": [["Ga", 0.0019, 0.4996, 0.5922], ["Ga", 0.1679, 0.8332, 0.5922], ["Ga", 0.006, 0.0023, 0.591], ["Ga", 0.1714, 0.3364, 0.5905], ["Ga", 0.3357, 0.6682, 0.5918], ["Ga", 0.339, 0.1682, 0.5904], ["Ga", 0.5037, 0.5056, 0.5895], ["Ga", 0.6742, 0.8355, 0.5912], ["Ga", 0.504, 0.0036, 0.5912], ["Ga", 0.6704, 0.3357, 0.5919], ["Ga", 0.8332, 0.6667, 0.5923], ["Ga", 0.8377, 0.1678, 0.5923], ["N", 0.1683, 0.667, 0.5785], ["N", 0.3354, 0.9984, 0.5779], ["N", 0.1722, 0.17, 0.5776], ["N", 0.3353, 0.5029, 0.5773], ["N", 0.5048, 0.8363, 0.5786], ["N", 0.5048, 0.3367, 0.5778], ["N", 0.6723, 0.6706, 0.5769], ["N", 0.8395, 0.0039, 0.5779], ["N", 0.6712, 0.1692, 0.5785], ["N", 0.8365, 0.5011, 0.5782], ["N", 0.0017, 0.833, 0.5784], ["N", 0.003, 0.3344, 0.5783], ["Ga", 0.1667, 0.6666, 0.5373], ["Ga", 0.3333, 0.9991, 0.5369], ["Ga", 0.1673, 0.1672, 0.5367], ["Ga", 0.3334, 0.5006, 0.5365], ["Ga", 0.5006, 0.8337, 0.5373], ["Ga", 0.5009, 0.3338, 0.5368], ["Ga", 0.6682, 0.6678, 0.5365], ["Ga", 0.8342, 0.0008, 0.537], ["Ga", 0.6675, 0.1672, 0.5372], ["Ga", 0.8338, 0.5004, 0.5372], ["Ga", 0.9999, 0.8328, 0.5373], ["Ga", 0.0001, 0.3335, 0.5371], ["N", 0.0, 0.5, 0.5233], ["N", 0.1667, 0.8333, 0.5233], ["N", 0.0, 0.0, 0.5233], ["N", 0.1667, 0.3333, 0.5233], ["N", 0.3333, 0.6667, 0.5233], ["N", 0.3333, 0.1667, 0.5233], ["N", 0.5, 0.5, 0.5233], ["N", 0.6667, 0.8333, 0.5233], ["N", 0.5, 0.0, 0.5233], ["N", 0.6667, 0.3333, 0.5233], ["N", 0.8333, 0.6667, 0.5233], ["N", 0.8333, 0.1667, 0.5233], ["Ga", 0.0, 0.5, 0.4821], ["Ga", 0.1667, 0.8333, 0.4821], ["Ga", 0.0, 0.0, 0.4821], ["Ga", 0.1667, 0.3333, 0.4821], ["Ga", 0.3333, 0.6667, 0.4821], ["Ga", 0.3333, 0.1667, 0.4821], ["Ga", 0.5, 0.5, 0.4821], ["Ga", 0.6667, 0.8333, 0.4821], ["Ga", 0.5, 0.0, 0.4821], ["Ga", 0.6667, 0.3333, 0.4821], ["Ga", 0.8333, 0.6667, 0.4821], ["Ga", 0.8333, 0.1667, 0.4821], ["N", 0.1667, 0.6667, 0.4686], ["N", 0.3333, 1.0, 0.4686], ["N", 0.1667, 0.1667, 0.4686], ["N", 0.3333, 0.5, 0.4686], ["N", 0.5, 0.8333, 0.4686], ["N", 0.5, 0.3333, 0.4686], ["N", 0.6667, 0.6667, 0.4686], ["N", 0.8333, 1.0, 0.4686], ["N", 0.6667, 0.1667, 0.4686], ["N", 0.8333, 0.5, 0.4686], ["N", 0.0, 0.8333, 0.4686], ["N", 1.0, 0.3333, 0.4686], ["Ga", 0.1667, 0.6667, 0.4273], ["Ga", 0.3333, 1.0, 0.4273], ["Ga", 0.1667, 0.1667, 0.4273], ["Ga", 0.3333, 0.5, 0.4273], ["Ga", 0.5, 0.8333, 0.4273], ["Ga", 0.5, 0.3333, 0.4273], ["Ga", 0.6667, 0.6667, 0.4273], ["Ga", 0.8333, 1.0, 0.4273], ["Ga", 0.6667, 0.1667, 0.4273], ["Ga", 0.8333, 0.5, 0.4273], ["Ga", 0.0, 0.8333, 0.4273], ["Ga", 1.0, 0.3333, 0.4273], ["N", 0.0, 0.5, 0.4138], ["N", 0.1667, 0.8333, 0.4138], ["N", 0.0, 0.0, 0.4138], ["N", 0.1667, 0.3333, 0.4138], ["N", 0.3333, 0.6667, 0.4138], ["N", 0.3333, 0.1667, 0.4138], ["N", 0.5, 0.5, 0.4138], ["N", 0.6667, 0.8333, 0.4138], ["N", 0.5, 0.0, 0.4138], ["N", 0.6667, 0.3333, 0.4138], ["N", 0.8333, 0.6667, 0.4138], ["N", 0.8333, 0.1667, 0.4138], ["Ga", 0.0, 0.5, 0.3725], ["Ga", 0.1667, 0.8333, 0.3725], ["Ga", 0.0, 0.0, 0.3725], ["Ga", 0.1667, 0.3333, 0.3725], ["Ga", 0.3333, 0.6667, 0.3725], ["Ga", 0.3333, 0.1667, 0.3725], ["Ga", 0.5, 0.5, 0.3725], ["Ga", 0.6667, 0.8333, 0.3725], ["Ga", 0.5, 0.0, 0.3725], ["Ga", 0.6667, 0.3333, 0.3725], ["Ga", 0.8333, 0.6667, 0.3725], ["Ga", 0.8333, 0.1667, 0.3725], ["N", 0.1667, 0.6667, 0.359], ["N", 0.3333, 1.0, 0.359], ["N", 0.1667, 0.1667, 0.359], ["N", 0.3333, 0.5, 0.359], ["N", 0.5, 0.8333, 0.359], ["N", 0.5, 0.3333, 0.359], ["N", 0.6667, 0.6667, 0.359], ["N", 0.8333, 1.0, 0.359], ["N", 0.6667, 0.1667, 0.359], ["N", 0.8333, 0.5, 0.359], ["N", 0.0, 0.8333, 0.359], ["N", 1.0, 0.3333, 0.359], ["H", 0.3333, 1.0, 0.3375], ["H", 0.1667, 0.1667, 0.3375], ["H", 0.3333, 0.5, 0.3375], ["H", 0.5, 0.8333, 0.3375], ["H", 0.6667, 0.6667, 0.3375], ["H", 0.6667, 0.1667, 0.3375], ["H", 0.8333, 0.5, 0.3375], ["H", 0.0, 0.8333, 0.3375], ["H", 1.0, 0.3333, 0.3375], ["Ga", 0.9919, 0.4936, 0.9979], ["Ga", 0.1635, 0.8313, 0.007], ["Ga", 0.9947, 0.9971, 0.9997], ["Ga", 0.1647, 0.333, 0.9968], ["Ga", 0.3289, 0.6685, 0.998], ["Ga", 0.3257, 0.1656, 0.9999], ["Ga", 0.4997, 0.5017, 0.0071], ["Ga", 0.6578, 0.8292, 0.0006], ["Ga", 0.4987, 0.0021, 0.0023], ["Ga", 0.6652, 0.3302, 0.9989], ["Ga", 0.8305, 0.6623, 0.9973], ["Ga", 0.8295, 0.1593, 0.9989], ["N", 0.1605, 0.6616, 0.0131], ["N", 0.3285, 0.0017, 0.0146], ["N", 0.1615, 0.1673, 0.013], ["N", 0.3308, 0.5021, 0.0127], ["N", 0.4915, 0.8307, 0.0143], ["N", 0.4968, 0.3313, 0.0132], ["N", 0.6675, 0.6667, 0.0141], ["N", 0.8277, 0.9938, 0.0139], ["N", 0.6671, 0.1665, 0.0143], ["N", 0.8295, 0.497, 0.013], ["N", 0.9956, 0.8299, 0.0136], ["N", 0.9988, 0.3297, 0.0123], ["Ga", 0.1655, 0.6638, 0.0549], ["Ga", 0.3339, 0.0015, 0.0558], ["Ga", 0.1654, 0.1673, 0.0541], ["Ga", 0.3307, 0.5, 0.0548], ["Ga", 0.4989, 0.8327, 0.0548], ["Ga", 0.5004, 0.3316, 0.0551], ["Ga", 0.6691, 0.6687, 0.0552], ["Ga", 0.8327, 0.0001, 0.0545], ["Ga", 0.6681, 0.1673, 0.0547], ["Ga", 0.8332, 0.4998, 0.0538], ["Ga", 0.9974, 0.8329, 0.055], ["Ga", 0.9997, 0.3324, 0.0535], ["N", 0.0, 0.5, 0.0683], ["N", 0.1667, 0.8333, 0.0683], ["N", 0.0, 0.0, 0.0683], ["N", 0.1667, 0.3333, 0.0683], ["N", 0.3333, 0.6667, 0.0683], ["N", 0.3333, 0.1667, 0.0683], ["N", 0.5, 0.5, 0.0683], ["N", 0.6667, 0.8333, 0.0683], ["N", 0.5, 0.0, 0.0683], ["N", 0.6667, 0.3333, 0.0683], ["N", 0.8333, 0.6667, 0.0683], ["N", 0.8333, 0.1667, 0.0683], ["Ga", 0.0, 0.5, 0.1095], ["Ga", 0.1667, 0.8333, 0.1095], ["Ga", 0.0, 0.0, 0.1095], ["Ga", 0.1667, 0.3333, 0.1095], ["Ga", 0.3333, 0.6667, 0.1095], ["Ga", 0.3333, 0.1667, 0.1095], ["Ga", 0.5, 0.5, 0.1095], ["Ga", 0.6667, 0.8333, 0.1095], ["Ga", 0.5, 0.0, 0.1095], ["Ga", 0.6667, 0.3333, 0.1095], ["Ga", 0.8333, 0.6667, 0.1095], ["Ga", 0.8333, 0.1667, 0.1095], ["N", 0.1667, 0.6667, 0.123], ["N", 0.3333, 1.0, 0.123], ["N", 0.1667, 0.1667, 0.123], ["N", 0.3333, 0.5, 0.123], ["N", 0.5, 0.8333, 0.123], ["N", 0.5, 0.3333, 0.123], ["N", 0.6667, 0.6667, 0.123], ["N", 0.8333, 1.0, 0.123], ["N", 0.6667, 0.1667, 0.123], ["N", 0.8333, 0.5, 0.123], ["N", 0.0, 0.8333, 0.123], ["N", 1.0, 0.3333, 0.123], ["Ga", 0.1667, 0.6667, 0.1643], ["Ga", 0.3333, 1.0, 0.1643], ["Ga", 0.1667, 0.1667, 0.1643], ["Ga", 0.3333, 0.5, 0.1643], ["Ga", 0.5, 0.8333, 0.1643], ["Ga", 0.5, 0.3333, 0.1643], ["Ga", 0.6667, 0.6667, 0.1643], ["Ga", 0.8333, 1.0, 0.1643], ["Ga", 0.6667, 0.1667, 0.1643], ["Ga", 0.8333, 0.5, 0.1643], ["Ga", 0.0, 0.8333, 0.1643], ["Ga", 1.0, 0.3333, 0.1643], ["N", 0.0, 0.5, 0.1778], ["N", 0.1667, 0.8333, 0.1778], ["N", 0.0, 0.0, 0.1778], ["N", 0.1667, 0.3333, 0.1778], ["N", 0.3333, 0.6667, 0.1778], ["N", 0.3333, 0.1667, 0.1778], ["N", 0.5, 0.5, 0.1778], ["N", 0.6667, 0.8333, 0.1778], ["N", 0.5, 0.0, 0.1778], ["N", 0.6667, 0.3333, 0.1778], ["N", 0.8333, 0.6667, 0.1778], ["N", 0.8333, 0.1667, 0.1778], ["Ga", 0.0, 0.5, 0.219], ["Ga", 0.1667, 0.8333, 0.219], ["Ga", 0.0, 0.0, 0.219], ["Ga", 0.1667, 0.3333, 0.219], ["Ga", 0.3333, 0.6667, 0.219], ["Ga", 0.3333, 0.1667, 0.219], ["Ga", 0.5, 0.5, 0.219], ["Ga", 0.6667, 0.8333, 0.219], ["Ga", 0.5, 0.0, 0.219], ["Ga", 0.6667, 0.3333, 0.219], ["Ga", 0.8333, 0.6667, 0.219], ["Ga", 0.8333, 0.1667, 0.219], ["N", 0.1667, 0.6667, 0.2325], ["N", 0.3333, 1.0, 0.2325], ["N", 0.1667, 0.1667, 0.2325], ["N", 0.3333, 0.5, 0.2325], ["N", 0.5, 0.8333, 0.2325], ["N", 0.5, 0.3333, 0.2325], ["N", 0.6667, 0.6667, 0.2325], ["N", 0.8333, 1.0, 0.2325], ["N", 0.6667, 0.1667, 0.2325], ["N", 0.8333, 0.5, 0.2325], ["N", 0.0, 0.8333, 0.2325], ["N", 1.0, 0.3333, 0.2325], ["H", 0.3333, 1.0, 0.254], ["H", 0.1667, 0.1667, 0.254], ["H", 0.3333, 0.5, 0.254], ["H", 0.5, 0.8333, 0.254], ["H", 0.6667, 0.6667, 0.254], ["H", 0.6667, 0.1667, 0.254], ["H", 0.8333, 0.5, 0.254], ["H", 0.0, 0.8333, 0.254], ["H", 1.0, 0.3333, 0.254], ["O", 0.2272, 0.0727, 0.6847], ["O", 0.1902, 0.4917, 0.6819], ["O", 0.5562, 0.3777, 0.7389], ["In", 0.6584, 0.7791, 0.7082], ["O", 0.2406, 0.2528, 0.7349], ["Lu", 0.0605, 0.2693, 0.8144], ["O", 0.1383, 0.6066, 0.8879], ["O", 0.6679, 0.3337, 0.6311], ["O", 0.2048, 0.368, 0.9586], ["O", 0.4702, 0.9999, 0.965], ["In", 0.3553, 0.5156, 0.6551], ["O", 0.0444, 0.8198, 0.9116], ["O", 0.5703, 0.4564, 0.9161], ["O", 0.8155, 0.1319, 0.9608], ["O", 0.4841, 0.6854, 0.6839], ["In", 0.7977, 0.1204, 0.7162], ["O", 0.7381, 0.709, 0.7404], ["O", 0.1803, 0.3453, 0.6301], ["O", 0.0237, 0.0163, 0.6296], ["O", 0.1314, 0.1399, 0.8488], ["O", 0.3388, 0.5926, 0.7402], ["O", 0.8407, 0.6282, 0.7989], ["O", 0.5146, 0.5339, 0.6273], ["In", 0.9678, 0.5346, 0.7859], ["O", 0.6468, 0.3011, 0.961], ["O", 0.9846, 0.4732, 0.9599], ["O", 0.5066, 0.0129, 0.6311], ["Lu", 0.2011, 0.8163, 0.8859], ["In", 0.4894, 0.0162, 0.7213], ["Lu", 0.2129, 0.31, 0.8752], ["In", 0.5659, 0.3278, 0.8779], ["Lu", 0.0157, 0.3462, 0.6593], ["O", 0.8436, 0.1731, 0.6317], ["Lu", 0.9127, 0.7058, 0.7165], ["O", 0.4118, 0.3739, 0.6719], ["In", 0.9501, 0.4229, 0.8692], ["O", 0.3496, 0.6757, 0.6304], ["O", 0.6342, 0.9508, 0.914], ["Lu", 0.2721, 0.6823, 0.7048], ["Lu", 0.1527, 0.5096, 0.9301], ["O", 0.8695, 0.8636, 0.6923], ["Lu", 0.9037, 0.0272, 0.8648], ["O", 0.3031, 0.1981, 0.9071], ["O", 0.9268, 0.0864, 0.7404], ["Lu", 0.4051, 0.2551, 0.7065], ["Lu", 0.1186, 0.0254, 0.9273], ["In", 0.8056, 0.2897, 0.9387], ["In", 0.4639, 0.773, 0.7665], ["In", 0.68, 0.182, 0.6554], ["O", 0.7064, 0.993, 0.8533], ["Lu", 0.4682, 0.1419, 0.9355], ["O", 0.0821, 0.7018, 0.6951], ["O", 0.4344, 0.3979, 0.8621], ["O", 0.336, 0.8293, 0.741], ["In", 0.5364, 0.5979, 0.8885], ["O", 0.3206, 0.1723, 0.9612], ["O", 0.6777, 0.1839, 0.7378], ["In", 0.4168, 0.484, 0.8211], ["O", 0.8612, 0.529, 0.7468], ["O", 0.9755, 0.2503, 0.8569], ["O", 0.2556, 0.328, 0.7915], ["In", 0.7865, 0.6419, 0.8396], ["O", 0.3941, 0.8839, 0.6839], ["O", 0.9129, 0.8472, 0.8487], ["In", 0.1966, 0.185, 0.6508], ["O", 0.6219, 0.8073, 0.9633], ["O", 0.5998, 0.6586, 0.8458], ["O", 0.8245, 0.6487, 0.631], ["In", 0.3933, 0.9978, 0.8249], ["In", 0.2, 0.4011, 0.7547], ["In", 0.7296, 0.3674, 0.7164], ["O", 0.2288, 0.4506, 0.8418], ["O", 0.6167, 0.9064, 0.7337], ["Lu", 0.5183, 0.8418, 0.6523], ["O", 0.3024, 0.676, 0.9593], ["Lu", 0.8533, 0.9128, 0.7683], ["O", 0.1604, 0.7165, 0.7903], ["O", 0.3387, 0.1531, 0.6286], ["O", 0.3577, 0.0875, 0.7401], ["Lu", 0.3768, 0.2455, 0.7716], ["O", 0.9966, 0.5071, 0.8296], ["O", 0.972, 0.0445, 0.8021], ["O", 0.2739, 0.051, 0.7967], ["O", 0.8432, 0.2994, 0.6884], ["O", 0.3775, 0.9434, 0.9113], ["O", 0.0246, 0.1631, 0.6788], ["Lu", 0.07, 0.0596, 0.7146], ["O", 0.4888, 0.9323, 0.7972], ["Lu", 0.2261, 0.6523, 0.8296], ["O", 0.8222, 0.656, 0.9601], ["Lu", 0.2137, 0.8928, 0.7634], ["O", 0.7281, 0.755, 0.906], ["In", 0.6812, 0.5431, 0.7678], ["O", 0.9587, 0.3567, 0.9094], ["O", 0.3873, 0.6478, 0.8049], ["In", 0.4719, 0.845, 0.9411], ["Lu", 0.7981, 0.9447, 0.936], ["O", 0.4045, 0.8308, 0.8547], ["O", 0.7701, 0.5337, 0.6868], ["O", 0.0014, 0.4946, 0.6314], ["O", 0.9762, 0.0636, 0.9067], ["In", 0.0921, 0.9705, 0.8244], ["In", 0.6343, 0.4818, 0.6517], ["O", 0.1911, 0.8684, 0.843], ["Lu", 0.9943, 0.6549, 0.6529], ["O", 0.6577, 0.8012, 0.7873], ["In", 0.8598, 0.9861, 0.6549], ["O", 0.7811, 0.5076, 0.873], ["O", 0.5378, 0.1817, 0.6869], ["Lu", 0.3212, 0.9886, 0.6561], ["O", 0.9845, 0.9818, 0.9619], ["O", 0.0309, 0.8872, 0.7452], ["O", 0.6389, 0.2205, 0.9052], ["O", 0.3306, 0.4978, 0.9079], ["O", 0.7014, 0.004, 0.6787], ["O", 0.6896, 0.8526, 0.6297], ["In", 0.3693, 0.3663, 0.9361], ["O", 0.5148, 0.1521, 0.8531], ["Lu", 0.5787, 0.8334, 0.8253], ["Lu", 0.5656, 0.0176, 0.8792], ["Lu", 0.8276, 0.6451, 0.9175], ["O", 0.1621, 0.8252, 0.6316], ["O", 0.5341, 0.4193, 0.7973], ["O", 0.0325, 0.3834, 0.7784]]}, "definitions": "The barrier for holes is the channel's valence edge less the insulator's, and that for electrons is the insulator's conduction edge less the channel's. By our own rule, the glass's valence edge passes over one filled level for every 20 anions, which in oxides usually puts it 0.2 to 0.7 eV under the highest, and with nitrogen can put it further. Its conduction edge passes over up to as many empty levels that are spread over fewer than ten atoms.", "run_times": ["r²SCAN and HSE06 on the channel's crystal (4 atoms): 11 s on 16 vCPUs (Intel Xeon).", "melt, quench and vibrations of the glass with PET-MAD, 6 runs (110 atoms): 2,014 to 2,132 s each on 4 vCPUs (AMD EPYC).", "r²SCAN relaxation of the glass in the DFT code, 6 runs (110 atoms): 348 to 1,799 s each on 16 vCPUs (Intel Xeon).", "levels of the glass in the DFT code, once with HSE06 and twice with dielectric-dependent PBE0, 6 runs (110 atoms): 777 to 2,196 s each on 16 vCPUs (Intel Xeon).", "melt and quench of the insulator on the channel with PET-MAD, 10 runs (292 atoms): 897 to 1,682 s each on 16 vCPUs (AMD EPYC, Intel Xeon).", "r²SCAN relaxation of the stack in the DFT code, 10 runs (382 atoms): 546 to 1,204 s each on 16 vCPUs (Intel Xeon)."]}